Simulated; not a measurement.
{"material": "amorphous SiO₂/largely crystalline HfO₂ with an oxide layer of 75% Gd and 25% Be", "family": "dipole layers between amorphous silica and largely crystalline hafnia", "design": {"dopant": "Be", "codopant": "Gd", "share": 75}, "added_cations_1e14_per_cm2": {"Be": 1.81, "Gd": 5.44}, "method": "Learned potentials made this structure. NEP89 quenched the two films, and PET-MAD relaxed them, and then, with every mass set to 25 u, melted the middle of the stack at 5000 K, held it at 3200 K for 4.5 ps, cooled it to 1400 K in 9 ps and then to 100 K, and relaxed it. r²SCAN in VASP at 420 eV (PAW, Γ point, dipole correction) then relaxed it for up to 12 steps, towards 0.12 eV/Å. Atoms tagged 0 stayed where the potentials put them, and those tagged 2 moved as one body. A threshold shift is the vacuum step of a blank, which is the same stack with a layer of HfO₂, less this stack's. The learned potential is poor for open 4f shells, so it melted Y in place of Gd, and only the DFT relaxation tells the two apart. There Gd is trivalent, with its 4f electrons held in the core, so their levels are left out of the gap. Our DFT code has no PAW file of Eu, Gd or Yb with 4f in the core, so VASP calculated these cells. The undoped ones are our DFT code's.", "check_against_measurements": "This method missed its check: for six elements, differences between mean shifts were 0.32 V off, where 0.25 was allowed and predicting no change gives 0.44. That supports a large change's direction, and not its size. The other quantities are unchecked. No measured shift was compared for Be. Measured with Gd alone, in other stacks: about −0.35 V from a cap of unknown dose, though +0.11 V without the gate's silicon overlayer (Caraveo-Frescas et al., Applied Physics Letters, 2012).", "limits": "There is no silicon channel, gate metal or fixed charge, and the layer was put at the interface by hand. The potentials have no explicit long-range electrostatics. PET-MAD's energies favour large dipoles more than r²SCAN's do, so it probably exaggerates differences between layers. The slab's free faces can set its gap. The melt's height is fixed by an assumed volume for each oxide, which the added thickness mostly repeats.", "note": "This is one small glass. Its step scatters from glass to glass by 0.6 to 1.2 V, depending on the layer, so only the mean of many is a prediction. A state's shares are of its weight inside VASP's PAW spheres, and another division would give other shares.", "zero_of_the_shifts": "The blank only adds HfO₂ to HfO₂, which should shift nothing, yet its vacuum step lies 0.26 ± 0.05 V from that of the stack with no layer, for an unknown cause. So the zero of these shifts is unsure by about that much, and those from the blank were mostly more negative than the measured ones.", "threshold_shift_of_all_cells_V": {"mean": -0.339, "standard_error": 0.062, "cells": 125, "mean_from_the_stack_with_no_layer": -0.072}, "r2SCAN": {"vacuum_step_hafnia_less_silica_eV": -1.659, "slab_gap_eV": 4.267, "highest_filled_state_shares": {"O": 0.89, "Si": 0.0, "Hf": 0.04, "Gd": 0.06, "Be": 0.01}, "lowest_empty_state_shares": {"O": 0.15, "Si": 0.0, "Hf": 0.85, "Gd": 0.0, "Be": 0.0}, "threshold_shift_V": 0.32, "largest_force_left_eV_per_angstrom": 0.359, "dopants": {"Be": {"effective_coordination_number": 3.35, "oxygen_bond_angstrom": 1.59, "share_of_its_oxygens_on_Si": 0.67, "share_of_its_oxygens_on_Hf": 0.33}, "Gd": {"effective_coordination_number": 5.81, "oxygen_bond_angstrom": 2.315, "share_of_its_oxygens_on_Si": 0.48, "share_of_its_oxygens_on_Hf": 0.64}}, "Si_O_Si_bridges": 40, "oxygens_on_one_Si": 15, "O_O_bonds": 0}, "structure_from_the_learned_potentials": {"cell_angstrom": [10.5, 10.5, 29.0], "elements": "O Si O O O O Si O O O Si O O O Si O O Si O Si O Si O O O Si O Si Si O Si Si O O O O Si O O O O O Si O O O O O Si Si Si Si O O O O O O O O Si O O Si Si Si O O Si O Si O Hf O O O Hf Hf Hf O O O Hf Hf O O O Hf Hf O O Hf O O O O Hf O O Hf Hf Hf O O O O O O Hf O Hf O O O O O Hf O Hf Hf O Hf O Hf O O O O O O Hf O Hf O O O O O Hf Hf O O O O O Gd O Be O O O O O Gd Be Gd Gd O Gd O O O Gd", "tags": "1010111101100101101110101000101111011100001000010010101001000001011011002222222111221221121211111221122211222111212121212121212122112212121112111111111111111111111", "positions_angstrom": [[4.667, 7.653, 18.538], [9.276, 6.598, 8.849], [1.629, 0.084, 10.638], [2.996, 5.014, 5.132], [6.286, 3.72, 13.945], [3.627, 8.849, 16.348], [9.328, 5.735, 11.654], [9.705, 1.295, 10.188], [1.563, 6.036, 6.863], [8.746, 6.46, 10.336], [0.527, 1.14, 11.149], [9.256, 2.443, 7.417], [2.486, 1.594, 8.857], [0.241, 1.025, 12.681], [8.118, 1.306, 7.306], [7.491, 2.121, 11.5], [3.854, 6.447, 12.14], [5.619, 5.34, 8.403], [4.24, 0.953, 10.791], [3.045, 0.459, 9.888], [8.003, 4.87, 12.075], [3.418, 9.474, 7.386], [5.754, 0.697, 13.111], [8.483, 7.932, 8.331], [1.859, 3.606, 13.743], [4.455, 5.193, 5.835], [5.246, 6.572, 5.473], [1.819, 4.564, 6.2], [7.294, 0.795, 12.54], [4.248, 5.209, 7.493], [2.693, 2.893, 12.576], [1.141, 4.069, 10.183], [5.356, 6.866, 14.331], [10.458, 4.705, 11.05], [0.328, 7.123, 8.796], [3.3, 1.499, 13.114], [2.952, 7.375, 16.238], [2.455, 5.02, 10.2], [0.644, 3.569, 8.704], [4.739, 2.2, 7.549], [10.146, 8.079, 6.422], [4.772, 8.794, 6.81], [6.699, 6.85, 15.222], [6.522, 4.073, 7.884], [7.016, 1.912, 6.272], [3.622, 9.763, 8.989], [6.17, 6.789, 7.931], [7.666, 10.318, 11.208], [5.922, 2.996, 6.793], [5.887, 7.631, 6.558], [8.031, 1.144, 10.263], [8.675, 8.676, 6.905], [2.746, 6.932, 14.623], [8.685, 10.321, 6.954], [1.534, 2.686, 11.162], [0.257, 4.085, 6.096], [2.465, 3.141, 6.721], [10.177, 9.314, 15.85], [2.119, 8.528, 7.239], [7.323, 1.287, 8.72], [10.026, 3.853, 7.55], [3.101, 0.407, 6.653], [5.366, 3.873, 5.533], [3.862, 5.21, 11.054], [0.922, 7.451, 7.302], [7.678, 4.401, 13.558], [3.862, 3.825, 11.932], [9.201, 5.213, 7.95], [3.979, 7.337, 13.539], [5.097, 5.314, 9.972], [3.167, 1.871, 7.401], [7.318, 8.254, 6.068], [9.626, 2.368, 22.338], [8.271, 9.371, 23.799], [3.02, 5.867, 23.809], [8.27, 5.867, 23.8], [9.638, 5.866, 22.332], [6.969, 4.115, 23.438], [9.638, 9.369, 22.33], [9.58, 4.14, 18.276], [3.737, 6.044, 16.787], [6.769, 3.809, 18.361], [1.724, 7.617, 23.438], [6.975, 7.618, 23.43], [9.492, 5.832, 20.186], [8.212, 0.631, 21.848], [5.821, 2.37, 23.866], [0.529, 2.451, 17.736], [3.021, 7.618, 19.78], [2.962, 4.11, 21.857], [4.231, 3.892, 18.035], [1.716, 0.619, 23.446], [4.028, 2.373, 20.232], [4.143, 9.545, 20.187], [4.494, 2.415, 15.674], [6.536, 6.085, 16.66], [5.46, 2.24, 17.664], [0.568, 2.368, 23.868], [5.491, 4.115, 22.054], [5.258, 9.611, 18.289], [0.295, 5.872, 18.131], [4.386, 5.868, 22.336], [0.242, 4.115, 22.055], [5.83, 5.873, 23.858], [10.037, 5.656, 16.233], [6.984, 9.045, 19.24], [2.974, 7.62, 21.854], [5.49, 0.622, 22.054], [4.374, 2.369, 22.345], [1.541, 2.479, 19.68], [2.681, 0.678, 19.659], [1.77, 6.025, 19.592], [5.831, 9.366, 23.86], [4.244, 5.681, 20.147], [5.501, 7.619, 22.042], [6.872, 2.344, 16.171], [6.969, 0.62, 23.437], [8.958, 2.308, 20.104], [4.385, 9.369, 22.338], [0.262, 9.312, 17.764], [3.012, 2.37, 23.826], [8.297, 7.624, 19.758], [8.213, 4.109, 21.85], [8.199, 4.227, 19.753], [0.579, 5.871, 23.862], [7.009, 6.052, 19.508], [3.02, 9.371, 23.81], [9.069, 10.494, 17.976], [0.242, 0.622, 22.055], [2.961, 0.631, 21.859], [2.861, 4.035, 19.662], [1.506, 7.431, 17.054], [1.717, 4.115, 23.445], [8.262, 2.37, 23.817], [1.756, 9.072, 19.35], [0.253, 7.618, 22.045], [7.625, 8.176, 15.311], [8.226, 7.62, 21.844], [8.171, 0.435, 19.692], [5.351, 5.694, 18.284], [9.392, 9.359, 20.294], [0.578, 9.365, 23.861], [8.933, 3.637, 14.23], [1.584, 2.32, 16.061], [7.763, 5.789, 14.518], [9.723, 7.306, 14.874], [3.952, 0.749, 18.086], [4.5, 0.985, 12.234], [1.181, 0.59, 18.135], [6.41, 0.973, 18.92], [9.88, 6.668, 12.818], [9.511, 2.15, 16.419], [4.003, 8.923, 13.424], [0.04, 2.219, 14.41], [5.891, 2.741, 15.028], [8.322, 4.094, 16.397], [4.263, 10.475, 14.925], [1.646, 4.253, 17.778], [8.106, 0.054, 15.927], [5.921, 10.301, 16.476], [9.646, 7.611, 18.256], [8.228, 0.701, 13.848], [2.925, 3.996, 15.874]]}, "structure_after_r2SCAN": {"cell_angstrom": [10.5, 10.5, 29.0], "elements": "O Si O O O O Si O O O Si O O O Si O O Si O Si O Si O O O Si O Si Si O Si Si O O O O Si O O O O O Si O O O O O Si Si Si Si O O O O O O O O Si O O Si Si Si O O Si O Si O Hf O O O Hf Hf Hf O O O Hf Hf O O O Hf Hf O O Hf O O O O Hf O O Hf Hf Hf O O O O O O Hf O Hf O O O O O Hf O Hf Hf O Hf O Hf O O O O O O Hf O Hf O O O O O Hf Hf O O O O O Gd O Be O O O O O Gd Be Gd Gd O Gd O O O Gd", "tags": "1010111101100101101110101000101111011100001000010010101001000001011011002222222111221221121211111221122211222111212121212121212122112212121112111111111111111111111", "positions_angstrom": [[4.31, 7.104, 18.366], [9.276, 6.598, 8.849], [1.609, -0.045, 10.5], [2.996, 5.014, 5.132], [6.041, 3.461, 13.825], [3.167, 8.412, 16.438], [9.127, 5.565, 11.598], [9.624, 1.076, 10.086], [1.563, 6.036, 6.863], [8.711, 6.437, 10.311], [0.45, 0.917, 11.024], [9.256, 2.443, 7.417], [2.486, 1.594, 8.857], [0.154, 0.654, 12.521], [8.118, 1.306, 7.306], [7.538, 2.078, 11.48], [3.69, 6.439, 12.033], [5.619, 5.34, 8.403], [4.192, 0.9, 10.852], [3.038, 0.443, 9.877], [7.7, 4.801, 11.879], [3.418, 9.474, 7.386], [5.659, 0.919, 13.187], [8.483, 7.932, 8.331], [1.54, 3.448, 13.616], [4.455, 5.193, 5.835], [5.246, 6.572, 5.473], [1.819, 4.564, 6.2], [7.159, 0.761, 12.472], [4.248, 5.209, 7.493], [2.477, 2.8, 12.489], [1.014, 3.991, 10.207], [5.057, 6.774, 14.24], [10.231, 4.485, 11.024], [0.328, 7.123, 8.796], [3.058, 1.407, 13.048], [2.518, 6.957, 16.079], [2.292, 4.975, 10.23], [0.644, 3.569, 8.704], [4.739, 2.2, 7.549], [10.146, 8.079, 6.422], [4.772, 8.794, 6.81], [6.394, 6.564, 15.102], [6.522, 4.073, 7.884], [7.016, 1.912, 6.272], [3.622, 9.763, 8.989], [6.17, 6.789, 7.931], [7.374, 10.275, 11.123], [5.922, 2.996, 6.793], [5.887, 7.631, 6.558], [7.96, 1.056, 10.23], [8.675, 8.676, 6.905], [2.436, 6.78, 14.432], [8.685, 10.321, 6.954], [1.384, 2.545, 11.103], [0.257, 4.085, 6.096], [2.465, 3.141, 6.721], [9.888, 8.971, 15.752], [2.119, 8.528, 7.239], [7.323, 1.287, 8.72], [10.026, 3.853, 7.55], [3.101, 0.407, 6.653], [5.366, 3.873, 5.533], [3.731, 5.158, 11.019], [0.922, 7.451, 7.302], [7.369, 4.194, 13.322], [3.664, 3.774, 11.928], [9.201, 5.213, 7.95], [3.709, 7.288, 13.455], [4.991, 5.251, 9.95], [3.167, 1.871, 7.401], [7.318, 8.254, 6.068], [9.139, 1.811, 22.007], [7.784, 8.815, 23.468], [2.533, 5.311, 23.477], [7.784, 5.311, 23.469], [9.152, 5.31, 22.0], [6.482, 3.558, 23.106], [9.152, 8.812, 21.998], [9.156, 3.586, 18.024], [3.305, 5.609, 16.578], [6.357, 3.275, 18.014], [1.237, 7.061, 23.107], [6.489, 7.062, 23.098], [9.028, 5.303, 19.871], [7.725, 0.075, 21.517], [5.334, 1.813, 23.535], [0.135, 1.917, 17.45], [2.572, 7.076, 19.466], [2.476, 3.554, 21.526], [3.83, 3.366, 17.765], [1.229, 0.063, 23.114], [3.56, 1.822, 19.933], [3.67, 9.044, 19.843], [4.176, 2.0, 15.401], [6.146, 5.698, 16.469], [5.105, 1.717, 17.303], [0.081, 1.811, 23.537], [5.004, 3.559, 21.722], [4.766, 9.089, 17.977], [-0.175, 5.32, 17.905], [3.899, 5.312, 22.005], [-0.244, 3.559, 21.724], [5.344, 5.316, 23.527], [9.681, 5.074, 16.018], [6.546, 8.524, 18.86], [2.488, 7.063, 21.523], [5.003, 0.065, 21.722], [3.887, 1.813, 22.014], [1.099, 1.965, 19.393], [2.263, 0.19, 19.356], [1.339, 5.485, 19.298], [5.345, 8.81, 23.528], [3.78, 5.129, 19.854], [5.014, 7.063, 21.711], [6.536, 1.755, 15.817], [6.482, 0.064, 23.106], [8.481, 1.762, 19.831], [3.899, 8.813, 22.006], [-0.261, 8.846, 17.682], [2.525, 1.814, 23.495], [7.792, 7.074, 19.424], [7.726, 3.552, 21.518], [7.752, 3.667, 19.439], [0.092, 5.315, 23.531], [6.554, 5.476, 19.265], [2.533, 8.814, 23.479], [8.642, 10.15, 17.752], [-0.245, 0.066, 21.723], [2.474, 0.075, 21.528], [2.422, 3.503, 19.351], [1.019, 6.898, 16.779], [1.231, 3.558, 23.113], [7.776, 1.813, 23.486], [1.273, 8.499, 19.109], [-0.234, 7.062, 21.714], [7.343, 7.856, 15.308], [7.739, 7.064, 21.513], [7.647, -0.093, 19.416], [4.927, 5.179, 18.03], [8.93, 8.8, 19.936], [0.091, 8.809, 23.53], [8.647, 3.404, 13.916], [1.302, 1.721, 15.816], [7.438, 5.543, 14.335], [9.504, 6.929, 14.859], [3.475, 0.304, 17.728], [4.354, 0.958, 12.313], [0.78, 0.066, 17.89], [5.92, 0.455, 18.646], [9.72, 6.401, 12.8], [9.157, 1.735, 16.127], [3.666, 8.889, 13.436], [-0.318, 1.899, 14.156], [5.6, 2.093, 14.519], [7.852, 3.619, 16.09], [3.361, 10.33, 15.117], [1.21, 3.72, 17.52], [7.678, -0.329, 15.693], [5.368, 9.944, 16.221], [9.133, 7.05, 17.913], [8.171, 0.487, 13.683], [2.578, 3.553, 15.697]]}, "run_times": ["melt and quench of 2 cells with the learned potential PET-MAD, 64 runs (163 atoms): 2,070 to 7,181 s each on 4 vCPUs (AMD EPYC, Intel Xeon).", "r²SCAN relaxation in VASP, 127 runs (163 atoms): 736 to 7,932 s each on 16 vCPUs (AMD EPYC, Intel Xeon).", "HSE06 single point in VASP, 4 runs (163 atoms): 1,262 to 3,246 s each on 16 vCPUs (AMD EPYC)."]}